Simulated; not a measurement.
{"formula": "Rb4U3O8(AsO4)2", "space_group": "P2_1/m", "property": "elastic stiffness", "method": {"name": "r²SCAN, from the stresses under strains of about 1% with the atoms relaxed, at 0 K", "program": "dft", "known_error": "In our tests of r²SCAN on semiconductors and insulators without moments, the bulk modulus was typically 6% from the measured one (167 crystals), and the shear modulus 4%, mostly too high (57)."}, "notes": ["The constants are the independent ones, in Voigt's notation, with x along a and y in the plane of a and b.", "The first three moduli are a polycrystal's, as Hill's means of Reuss's and Voigt's bounds, and they give the sound speeds and the Debye temperature. The hydrostatic bulk modulus is a single crystal's, in the limit of zero pressure. The minimum conductivity is Cahill's estimate of what vibrations alone would carry in the same solid fully disordered, at high temperature, and isn't the crystal's.", "An elastically stable crystal can still have unstable vibrations.", "The values leave out spin–orbit coupling.", "The remaining notes are on the crystal's structure and ground state.", "Where empty 5f levels set the gap, that in r²SCAN can be far narrower than a hybrid functional's, and we haven't tested it against measurement.", "With spin–orbit coupling a gap in r²SCAN is usually too narrow, so it needn't be nearer the real one than the gap without."], "caution": "The crystal's structure or ground state is in some doubt; see the notes after the results.", "structure": {"cell": {"a": 7.009, "b": 17.482, "c": 7.098, "beta": 90.86}, "sites": [["Rb", "2a", 0, 0, 0], ["Rb", "2e", 0.0524, 0.25, 0.9593], ["Rb", "4f", 0.1037, 0.1174, 0.4628], ["U", "2e", 0.579, 0.25, 0.284], ["U", "4f", 0.4232, 0.6433, 0.2173], ["As", "4f", 0.4003, 0.5541, 0.7134], ["O", "2e", 0.3196, 0.25, 0.2619], ["O", "2e", 0.5706, 0.25, 0.5994], ["O", "2e", 0.5997, 0.25, 0.9649], ["O", "2e", 0.8384, 0.25, 0.3083], ["O", "4f", 0.1635, 0.637, 0.2392], ["O", "4f", 0.1913, 0.516, 0.6591], ["O", "4f", 0.3185, 0.1438, 0.81], ["O", "4f", 0.3742, 0.6182, 0.8932], ["O", "4f", 0.4216, 0.5081, 0.2359], ["O", "4f", 0.477, 0.6196, 0.5515]], "relaxed_in": "r²SCAN", "starting_structure": "a measured one from the Crystallography Open Database"}, "values": {"bulk_modulus_GPa": 42.3, "shear_modulus_GPa": 24.7, "young_modulus_GPa": 62.1, "poisson_ratio": 0.26, "elastically_stable": true, "elastic_constants_GPa": {"C11": 60.3, "C12": 12.0, "C13": 12.5, "C22": 121, "C23": 37.2, "C33": 103, "C44": 32.1, "C55": 16.0, "C66": 14.5, "C15": 1.7, "C25": 1.7, "C35": -1.6, "C46": 4.7}, "density_g_per_cm3": 5.58, "hydrostatic_bulk_modulus_GPa": 39.3, "bulk_modulus_bounds_GPa": [39.3, 45.3], "shear_modulus_bounds_GPa": [22.1, 27.4], "universal_anisotropy_index": 1.4, "bulk_over_shear_modulus": 1.71, "young_moduli_along_x_y_z_GPa": [58.1, 107, 89.9], "linear_compressibilities_along_x_y_z_per_TPa": [14.4, 4.96, 6.15], "longitudinal_sound_speed_km_per_s": 3.67, "transverse_sound_speed_km_per_s": 2.1, "mean_sound_speed_km_per_s": 2.34, "debye_temperature_K": 269, "minimum_lattice_thermal_conductivity_W_per_m_K": 0.65}, "ground_state": {"method": "r²SCAN", "program": "dft", "energy_above_hull_meV_per_atom": 0, "magnetic_order": "none"}, "notes_on_the_results": {"notes": ["The remaining notes are on the crystal's structure and ground state.", "The ground state's band edges weren't searched for again with spin–orbit coupling, so its gap with that may be too wide."]}, "run_times": {"this_property": ["r²SCAN relaxation in a fixed cell for the elastic constants, 9 runs (50 atoms, 24 k-points): from 31 s (3 steps) to 1.8 min (7 steps) on 16 vCPUs (Intel Xeon), summing to 12 min."]}}